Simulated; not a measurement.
{"formula": "Ca4Co3In16", "space_group": "P4/mmm", "property": "orbital make-up of the electronic states", "method": {"name": "r²SCAN, with Löwdin's projections of the states", "program": "our DFT code", "known_error": "In our tests on 61 crystals, our DFT code and VASP agreed within 0.05 eV on a centre and 1 point on a share nine times in ten, but another choice of orbitals often changes a share by 10 to 60% of itself, and typically moves a centre by 0.1 eV, or by 0.3 for an early metal's d and 0.7 for a metal's p."}, "notes": ["Our DFT code projects the states on free atoms' orbitals, made orthogonal by Löwdin's method, and our own script averages over energy, so counts and shares are approximate.", "A shell's centre is the mean energy of the middle 80% of its filled states, over all its element's atoms, and its marks are the means around their 10% and 90% points. Its count includes its share of the bonds, so a formally empty shell has one too.", "Energies are from the Fermi level, and states are counted down to −12 eV, or −17 for In 5s and In 5p. A shell may have gaps between its marks, so its centre is a mean and needn't be a level. Weight in a distant band can pull a mark far out, and the centre too.", "Densities of states are of both spins, and are converged to about 5%, except beside narrow peaks and in dips. Those at the Fermi level are averaged over about 0.1 eV, so beside a steep edge they take in its tail.", "The rest of the states lies in shells that aren't named, such as most elements' outer s, or in no orbital, as between the atoms. Most metals' empty p shells aren't projected on, so their neighbours' counts and shares take in part of that weight.", "The empty d shell of Ca is projected on for the shares, and not for the counts.", "The d shell of Ca is wide enough to take in part of the neighbours' states, so its weight at the Fermi level can be too high.", "These states are calculated without spin–orbit coupling, which would split In 5p.", "The remaining notes are on the crystal's structure and ground state.", "r²SCAN puts the magnetic metals Cr, Fe and Co too low in energy beside many of their compounds, so one that has been made can seem unstable, most of all where that element is among its competing phases."], "caution": "The crystal's structure or ground state is in some doubt; see the notes after the results.", "values": {"filled_shells": {"Co 3d": {"electrons_per_atom": 8.0, "centre_eV": -1.33, "lower_mark_eV": -2.5, "upper_mark_eV": -0.4}, "In 5s": {"electrons_per_atom": 1.2, "centre_eV": -5.4, "lower_mark_eV": -8.4, "upper_mark_eV": -1.9}, "In 5p": {"electrons_per_atom": 2.2, "centre_eV": -2.9, "lower_mark_eV": -7.0, "upper_mark_eV": -0.6}}, "states_at_the_fermi_level_per_eV_per_atom": 0.41, "mean_states_per_eV_per_atom_in_ranges_from_the_fermi_level": {"−1.5 to 0 eV": 0.81, "−0.3 to 0 eV": 0.53, "0 to 0.3 eV": 0.37, "0 to 1.5 eV": 0.4}, "shares_at_the_fermi_level_percent": {"In 5p": 47, "Co 3d": 27, "Ca 3d": 15, "In 5s": 7, "the rest": 4}, "states_at_the_fermi_level_per_eV_per_atom_of_its_element": {"Ca 3d": 0.36, "Co 3d": 0.85, "In 5s": 0.044, "In 5p": 0.28}}, "structure": {"cell": {"a": 6.573, "c": 12.24}, "sites": [["Ca", "4i", 0, 0.5, 0.1937], ["Co", "1a", 0, 0, 0], ["Co", "2e", 0, 0.5, 0.5], ["In", "2g", 0, 0, 0.2072], ["In", "2h", 0.5, 0.5, 0.2003], ["In", "4j", 0.271, 0.271, 0], ["In", "8r", 0.2497, 0.2497, 0.3823]], "relaxed_in": "r²SCAN", "starting_structure": "a calculated one from the Alexandria database"}, "ground_state": {"method": "r²SCAN", "program": "our DFT code", "energy_above_hull_meV_per_atom": 52, "magnetic_order": "antiferromagnetic"}, "notes_on_the_results": {"notes": ["Within 1.5 eV of the Fermi level the density of states, per eV and atom and averaged over about 0.1 eV, is highest (1.12) at −1.10 eV. It stays above half of that from −2.33 to −0.18 eV, which reaches beyond those 1.5 eV. Within 1.5 eV of the Fermi level it is lowest (0.30) at +0.60 eV.", "The remaining notes are on the crystal's structure and ground state.", "Only some starts reach its moments, and DFT often gives such a metal moments that the real one lacks, so this one's may not be real."]}, "run_times": {"this_property": ["Our DFT code, r²SCAN single point with density of states, 2 runs (46 atoms, 108 k-points, 300-point k-mesh for the density of states, spin-polarised): 7.7 to 12 min each on 16 vCPUs (Intel Xeon).", "Of these, the runs added for the analysis of the shells (methods run: r²SCAN) used 2.0 vCPU-hours.", "Of these, the runs added for the analysis of the Fermi level (methods run: r²SCAN) used 3.3 vCPU-hours.", "A calculation may also rest on runs that weren't added for it."]}}